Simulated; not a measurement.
{"formula": "Ca2MgSi2O7", "space_group": "P-42_1m", "property": "relaxed structure and ground state", "method": {"name": "LAK", "program": "VASP 6.6.1", "in_general": "The crystal is relaxed with density functional theory in VASP, a plane-wave PAW code, using LAK, a meta-GGA functional, with spin. DFT starts from a learned potential's guess (PET-MAD or PET-OMat) where that lies near the starting structure, and from the starting structure too where the guess goes far. A few collinear magnetic orders are tried wherever a moment survives, and the relaxation keeps the starting symmetry unless such an order lowers it. All this is at 0 K, for perfectly ordered crystals, without zero-point energy, spin–orbit coupling, a Hubbard U or long-range dispersion forces. VASP gives the energies, forces and stresses, and our own optimiser moves the atoms and the cell, with the stress corrected for the finite cutoff."}, "structure": {"cell": {"a": 7.835, "c": 4.994}, "sites": [["Ca", "4e", 0.168, 0.668, 0.4955], ["Mg", "2a", 0, 0, 0], ["Si", "4e", 0.3595, 0.8595, 0.0681], ["O", "2c", 0, 0.5, 0.8144], ["O", "4e", 0.3588, 0.8588, 0.7478], ["O", "8f", 0.0817, 0.1853, 0.7832]], "relaxed_in": "LAK", "starting_structure": "a calculated one from the Materials Project", "before_relaxation": {"space_group": "P-42_1m", "cell": {"a": 7.908, "c": 5.053}, "sites": [["Ca", "4e", 0.1699, 0.6699, 0.4973], ["Mg", "2a", 0, 0, 0], ["Si", "4e", 0.3591, 0.8591, 0.0693], ["O", "2c", 0, 0.5, 0.8135], ["O", "4e", 0.3573, 0.8573, 0.7495], ["O", "8f", 0.082, 0.1848, 0.7809]]}}, "values": {"volume_Å3_per_atom": 12.77, "density_g_per_cm3": 2.95, "formation_energy_eV_per_atom": -3.225, "band_gap_eV": 5.27, "least_direct_gap_eV": 5.74, "magnetic_order": "none"}, "notes_on_the_results": {"notes": ["Relaxed Ca₂MgSi₂O₇: space group P-42_1m, 24 atoms in the primitive cell, 12.77 Å³ per atom, 2.95 g/cm³", "Neighbours: Ca has 8 O at 2.41 to 2.72 Å. Mg has 4 O at 1.92 Å [MgO₄ tetrahedron]. Si has 4 O (1 at 1.60, 2 at 1.62 and 1 at 1.66 Å) [SiO₄ tetrahedron, angles 102 to 117°]. O1 has 2 Si at 1.66 Å (139° apart) and 2 Ca at 2.45 Å. O2 has 1 Si at 1.60 Å and 3 Ca (1 at 2.46 and 2 at 2.72 Å). O3 has 1 Si at 1.62 Å, 1 Mg at 1.92 Å and 2 Ca at 2.41 and 2.69 Å. The shortest Ca–Si distance is 3.01 Å, Mg–Si 3.04 Å, Si–Si 3.11 Å, Ca–Ca 3.72 Å and Ca–Mg 3.82 Å.", "Formation energy: −3.225 eV per atom, from fcc Ca (space group Fm-3m), hcp Mg (space group P6_3/mmc), Si (space group Fd-3m) and O₂ molecules.", "Magnetism: no moments survive from a start with parallel spins.", "Band gap (LAK): 5.27 eV, indirect, from Z to Γ. The least direct gap is 5.74 eV, at Γ."]}, "run_times": {"this_calculation": ["The learned potential PET-MAD, first guess at the structure, which DFT may not use (24 atoms): 12 s on 4 vCPUs (Intel Xeon).", "VASP, LAK single point, 2 runs (24 atoms): 4.9 min (72 k-points) and 5.1 min (16 k-points, spin-polarised, light settings) on 4 vCPUs (Intel Xeon).", "The learned potential PET-OMat, finite-difference Hessian to precondition DFT's relaxation (24 atoms): 19 s on 4 vCPUs (Intel Xeon).", "VASP, LAK relaxation (24 atoms, 16 k-points, 3 steps): 3.5 min on 16 vCPUs (AMD EPYC).", "VASP, LAK single point with band energies (24 atoms, 45 k-points, bands at 58 k-points): 5.4 min on 16 vCPUs (Intel Xeon).", "Together these used 3.1 vCPU-hours."]}}